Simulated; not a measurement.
{"material": "amorphous Sn₅₂In₄₈ oxide", "family": "amorphous oxide semiconductors", "design": {"base": "In", "second": "Sn", "second_percent": 52, "third": null, "third_percent": 0, "fourth": null, "fourth_percent": 0}, "nominal_atomic_percent": {"In": 17.39, "O": 63.77, "Sn": 18.84}, "method": "One cell of this glass, which learned potentials quenched from the melt and DFT then relaxed. One cell's values scatter about the glass's. Springs kept the hot anions from pairing. So fast a quench leaves more disorder than a real glass has, and the composition may really crystallise or unmix. VASP then calculated the cells in r²SCAN+rVV10 at one k-point, without spin. A cell counts as relaxed if no force is over 0.15 eV/Å. A learned potential proposes how the ions follow a strain or a field, and directions in which it slides are pinned. That can leave one cell's modulus a fifth too high. The moduli are Voigt's averages, an upper bound. Neighbours are counted within 1.32 times the cation's usual distance to its three nearest anions, and their means are over the cations. The mean bond length averages each kind of bond's median. The formation energy is from the elements' crystals and molecules, whose runs had their own cutoff and k-meshes, with no correction. The electrons' responses are plain r²SCAN's. ε∞ is from our DFT code, by perturbation theory on a 3×3×3 mesh, with the cells as VASP had relaxed them. The ions' part of κ is VASP's, with Born charges from a finite field at one k-point. The spectrum is VASP's, of independent electrons on a 3×3×3 mesh, with the empty bands raised by HSE06's shift. Tauc's line is fitted where α is 30,000 to 200,000 per cm, and no gap is given where it ends well below the cells' lowest transitions. The index is at 633 nm, from our DFT code's ε∞, with that spectrum's dispersion.", "check_against_measurements": {"summary": "Against measurements on dense films and bulk glasses of oxides and oxynitrides, this method's mean error, and its root-mean-square error in a change, were: density 1% low and 5% (45 cases); Young's modulus 18% low and 21% (29 cases); index 1% high and 3% (34 cases); dielectric constant κ 3% low and 37% (76 cases); Tauc gap 13% low and 23% (31 cases, and 1 with no value). Over amorphous materials of all sorts, they were 1% high and 2% for 50 bond lengths, and 1% high and 13% for 53 coordination numbers. No formation energy or thermal conductivity was compared. Those cases had ε∞ from VASP's finite field at one k-point, so the index and κ with our DFT code's ε∞ haven't been compared with measurements.", "properties": {"density": {"bar": "met", "least_change_taken_as_resolved": "12%"}, "Young's modulus": {"bar": "missed, with an error in a change of 21% (23% among films), against a bar of 11% and 64% for predicting no change", "least_change_taken_as_resolved": "26%"}, "refractive index": {"bar": "missed, with an error in a change of 4.1% among films, against a bar of 3.5% and 19% for predicting no change", "least_change_taken_as_resolved": "7%"}, "dielectric constant κ": {"bar": "missed, with an error in a change of 37% (45% among films), against a bar of 15% and 90% for predicting no change", "least_change_taken_as_resolved": "57%"}, "mean bond length": {"bar": "missed, with an error in a change of 2.7% among films, against a bar of 2% and 22% for predicting no change", "least_change_taken_as_resolved": "4%"}, "mean coordination number": {"bar": "missed, with an error in a change of 13% (15% among films), against a bar of 10% and 69% for predicting no change", "least_change_taken_as_resolved": "17%"}}}, "atoms_in_the_cell": {"In": 16, "O": 62, "Sn": 19}, "density_g_per_cm3": 6.958, "youngs_modulus_gpa": 135.378, "mean_coordination": 5.971, "mean_bond_length_angstrom": 2.123, "formation_energy_ev_per_atom": -1.788, "static_dielectric_constant": 16.102, "refractive_index": 2.221, "bulk_modulus_gpa": 131.743, "shear_modulus_gpa": 50.942, "electronic_dielectric_constant": 4.576, "hse06_gap_between_levels_at_gamma_ev": 1.908, "failures": [], "structure_from_the_learned_potential": {"cubic_cell_side_angstrom": 10.691, "positions_angstrom": {"In": [[1.037, 10.321, 7.192], [10.078, 8.06, 1.006], [9.963, 4.646, 6.253], [9.358, 1.164, 0.973], [2.613, 6.759, 6.129], [4.034, 5.135, 8.585], [3.319, 10.468, 4.899], [6.914, 8.876, 10.174], [5.498, 8.177, 6.713], [8.658, 6.404, 3.642], [4.27, 0.541, 8.649], [7.473, 6.023, 9.013], [1.278, 5.112, 3.161], [6.431, 2.721, 9.838], [6.254, 0.731, 6.073], [3.422, 2.862, 0.548]], "O": [[2.529, 10.009, 8.61], [9.498, 8.594, 2.975], [2.308, 3.668, 4.254], [3.236, 4.734, 6.737], [2.832, 2.005, 7.942], [7.737, 4.351, 10.259], [0.498, 1.52, 2.36], [4.932, 4.139, 10.33], [6.37, 5.293, 2.477], [6.177, 6.882, 10.394], [8.12, 0.35, 7.109], [4.988, 9.417, 9.552], [4.1, 9.694, 3.116], [10.09, 2.787, 10.055], [1.887, 8.971, 5.81], [4.048, 1.87, 5.166], [6.168, 0.286, 3.803], [1.297, 7.089, 1.576], [8.408, 3.479, 7.325], [2.331, 4.158, 9.671], [3.53, 6.448, 10.467], [7.016, 7.692, 3.252], [9.56, 2.664, 4.775], [3.385, 1.452, 2.275], [6.71, 2.547, 5.297], [9.4, 7.656, 5.415], [3.626, 4.373, 1.987], [1.996, 1.524, 10.552], [6.533, 6.458, 5.82], [8.738, 3.02, 1.837], [3.87, 7.259, 7.906], [8.9, 6.109, 7.563], [0.818, 4.367, 1.289], [4.252, 7.608, 5.075], [10.384, 5.408, 4.364], [7.967, 1.184, 9.997], [0.792, 6.28, 6.959], [8.867, 7.84, 10.011], [4.632, 10.185, 6.591], [1.555, 1.072, 5.471], [10.573, 10.149, 0.634], [7.159, 8.351, 8.016], [1.347, 7.555, 9.592], [0.009, 1.043, 8.278], [10.119, 10.182, 5.323], [10.469, 5.544, 9.822], [9.289, 6.118, 1.658], [7.093, 9.366, 5.42], [4.33, 6.963, 2.362], [1.448, 9.671, 3.155], [5.015, 4.611, 4.743], [5.925, 2.512, 2.547], [4.969, 1.37, 0.082], [1.814, 7.064, 4.041], [8.701, 0.682, 3.105], [0.723, 3.391, 7.124], [10.209, 8.98, 7.823], [5.835, 1.776, 8.04], [7.904, 4.643, 4.559], [2.838, 9.328, 0.757], [6.024, 4.792, 7.99], [6.827, 9.957, 1.373]], "Sn": [[1.588, 5.786, 0.02], [5.55, 6.473, 3.984], [6.624, 4.398, 6.135], [10.565, 1.113, 4.212], [5.16, 5.683, 0.986], [1.146, 2.585, 8.993], [10.415, 7.087, 8.441], [1.652, 0.205, 1.369], [8.588, 9.079, 6.679], [4.24, 3.171, 3.574], [9.475, 4.429, 0.58], [5.241, 0.5, 2.007], [2.482, 2.929, 6.152], [0.297, 8.489, 4.504], [7.596, 9.603, 3.379], [8.856, 1.782, 8.263], [3.232, 8.399, 9.562], [2.821, 8.212, 2.528], [7.814, 2.779, 3.613]]}}, "structure_relaxed_by_dft": {"cubic_cell_side_angstrom": 10.666, "positions_angstrom": {"In": [[1.036, 10.289, 7.182], [10.061, 8.046, 0.991], [9.944, 4.647, 6.214], [9.321, 1.152, 0.971], [2.61, 6.745, 6.113], [4.026, 5.126, 8.567], [3.318, 10.426, 4.891], [6.914, 8.874, 10.144], [5.484, 8.159, 6.702], [8.635, 6.387, 3.609], [4.259, 0.537, 8.63], [7.451, 6.018, 8.993], [1.303, 5.084, 3.146], [6.41, 2.714, 9.823], [6.222, 0.738, 6.052], [3.4, 2.867, 0.55]], "O": [[2.519, 9.98, 8.597], [9.478, 8.578, 2.96], [2.3, 3.634, 4.247], [3.224, 4.723, 6.722], [2.828, 2.0, 7.931], [7.71, 4.34, 10.235], [0.489, 1.523, 2.358], [4.918, 4.13, 10.319], [6.374, 5.269, 2.487], [6.168, 6.881, 10.388], [8.095, 0.35, 7.077], [4.978, 9.396, 9.542], [4.094, 9.672, 3.093], [10.056, 2.765, 10.039], [1.881, 8.936, 5.798], [4.055, 1.853, 5.168], [6.138, 0.287, 3.801], [1.297, 7.077, 1.565], [8.388, 3.477, 7.31], [2.321, 4.149, 9.641], [3.527, 6.436, 10.454], [6.99, 7.682, 3.232], [9.556, 2.672, 4.761], [3.369, 1.455, 2.282], [6.693, 2.549, 5.278], [9.368, 7.627, 5.396], [3.608, 4.377, 1.999], [1.988, 1.517, 10.523], [6.518, 6.447, 5.819], [8.706, 3.015, 1.826], [3.863, 7.24, 7.891], [8.87, 6.089, 7.535], [0.824, 4.343, 1.278], [4.24, 7.608, 5.056], [10.375, 5.407, 4.326], [7.931, 1.152, 9.972], [0.789, 6.269, 6.931], [8.854, 7.827, 9.976], [4.613, 10.159, 6.592], [1.556, 1.061, 5.461], [10.548, 10.127, 0.626], [7.142, 8.337, 8.005], [1.346, 7.53, 9.561], [10.666, 1.041, 8.246], [10.087, 10.151, 5.311], [10.448, 5.513, 9.783], [9.267, 6.106, 1.633], [7.065, 9.336, 5.402], [4.33, 6.945, 2.359], [1.44, 9.652, 3.149], [5.004, 4.604, 4.74], [5.914, 2.505, 2.529], [4.947, 1.361, 0.084], [1.822, 7.043, 4.021], [8.677, 0.683, 3.112], [0.717, 3.385, 7.103], [10.185, 8.953, 7.803], [5.822, 1.783, 8.02], [7.907, 4.641, 4.563], [2.821, 9.305, 0.753], [6.006, 4.777, 7.983], [6.825, 9.947, 1.367]], "Sn": [[1.585, 5.77, 0.016], [5.541, 6.46, 3.985], [6.623, 4.39, 6.134], [10.543, 1.106, 4.209], [5.165, 5.673, 0.993], [1.133, 2.58, 8.97], [10.384, 7.062, 8.416], [1.645, 0.212, 1.37], [8.564, 9.054, 6.659], [4.238, 3.157, 3.574], [9.453, 4.413, 0.572], [5.225, 0.501, 2.0], [2.48, 2.914, 6.142], [0.293, 8.451, 4.492], [7.575, 9.583, 3.372], [8.82, 1.774, 8.24], [3.228, 8.377, 9.545], [2.821, 8.191, 2.516], [7.801, 2.785, 3.605]]}}, "run_times": ["melt and quench on the learned potential PET-MAD-S 1.6 (97 atoms): 3,631 s on 16 vCPUs (Intel Xeon).", "r²SCAN response to a field in our DFT code, 4 runs (97 to 102 atoms): 27 to 31 s each on one H100."]}